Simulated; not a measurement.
{"formula": "TaNbB", "space_group": "Cmcm", "property": "relaxed structure and formation energy", "method": {"name": "r²SCAN", "program": "dft", "known_error": "On alloys and other crystals with few anions or none in our tests, it missed measured formation enthalpies by 0.05 eV per atom and volumes by 1.5% on average. Its competing phases and elements may have used any of our builds. Put on one zero, their energies agreed within 0.13 meV per atom in nine of ten, but about one magnetic run in fifty ended in another state."}, "notes": ["A learned potential took the relaxation's first steps, and DFT finished it. No distortion of lower symmetry was looked for, except any that an order of spins or orbitals brings, so the crystal may be unstable against one.", "The values with spin–orbit coupling rest on a further run, with no atom moved. All the others leave it out.", "The hull is built from a list of measured and predicted phases of these elements, in the same method. Most of those were relaxed by a learned potential and then loosely by DFT, which in a few left the potential's cell as it was.", "In our tests the cohesive energies of 22 transition metals missed by 0.4 eV per atom on average, and a compound carries its elements' errors in proportion.", "The states at the Fermi level are averaged over about 0.1 eV.", "The formation energy is relative to bcc Ta, bcc Nb and α-rhombohedral B.", "Our list of phases has no other structure of this formula, so none was compared."], "values": {"formation_energy_eV_per_atom": -0.576, "energy_above_hull_meV_per_atom": 34, "cohesive_energy_eV_per_atom": 7.44, "band_gap_eV": 0.0, "states_at_fermi_level_per_eV_per_atom": 0.5, "unenhanced_sommerfeld_coefficient_mJ_per_K2_per_mol_of_atoms": 1.18, "density_g_per_cm3": 11.52, "volume_Å3_per_atom": 13.68, "magnetic_order": "none", "formation_energy_with_spin_orbit_eV_per_atom": -0.579, "band_gap_with_spin_orbit_eV": 0.0, "states_at_fermi_level_with_spin_orbit_per_eV_per_atom": 0.51, "dimensions_of_bonding": 3, "is_polar": false, "nearest_neighbours_Å": {"B–B": 1.89, "Nb–B": 2.43, "Ta–B": 2.57}, "neighbours": {"Ta": "1 B at 2.57 Å, 8 Ta (4 at 2.82, 2 at 3.19 and 2 at 3.30 Å) and 5 Nb (4 at 2.91 and 1 at 3.43 Å)", "Nb": "6 B (4 at 2.43 and 2 at 2.44 Å), 5 Ta (4 at 2.91 and 1 at 3.43 Å) and 6 Nb (2 at 3.03, 2 at 3.19 and 2 at 3.30 Å)", "B": "2 B at 1.89 Å (115° apart), 6 Nb (4 at 2.43 and 2 at 2.44 Å) and 1 Ta at 2.57 Å"}, "lowest_mixture_of_other_formulas": [{"formula": "Ta3B2", "space_group": "P4/mbm", "share_of_atoms": 0.556, "formation_energy_eV_per_atom": -0.741, "structure_is_from": "the Materials Project"}, {"formula": "Nb3B2", "space_group": "P4/mbm", "share_of_atoms": 0.278, "formation_energy_eV_per_atom": -0.713, "structure_is_from": "the Materials Project"}, {"formula": "Nb", "share_of_atoms": 0.167}], "energy_above_that_mixture_meV_per_atom": 34}, "structure": {"cell": {"a": 3.302, "b": 15.577, "c": 3.191}, "sites": [["Ta", "4c", 0, 0.1972, 0.25], ["Nb", "4c", 0, 0.4173, 0.25], ["B", "4c", 0, 0.0325, 0.25]], "relaxed_in": "r²SCAN", "before_relaxation": {"source": "a calculated one from the Open Quantum Materials Database", "space_group": "Cmcm", "cell": {"a": 3.316, "b": 15.602, "c": 3.205}, "sites": [["Ta", "4c", 0, 0.1973, 0.25], ["Nb", "4c", 0, 0.417, 0.25], ["B", "4c", 0, 0.0324, 0.25]]}}, "notes_on_the_results": {"notes": ["The relaxed crystal is itself among the listed phases, one from OQMD.", "No lower state came from starting with parallel or opposed spins."]}, "run_times": {"relaxation_and_ground_state": ["The learned potential PET-MAD, first guess at the structure, which DFT may not use (6 atoms): 12 s on 4 vCPUs (Intel Xeon).", "r²SCAN single point, 9 runs: from 7 s (6 atoms, 432 k-points, light settings) to 20 s (12 atoms, 216 k-points, spin-polarised, light settings) on 4 vCPUs (AMD EPYC), summing to 1.7 min.", "r²SCAN single point, 3 runs (12 atoms, spin-polarised, light settings): from 10 s (216 k-points) to 14 s (240 k-points) on 16 vCPUs (AMD EPYC), summing to 34 s.", "r²SCAN relaxation (6 atoms, 480 k-points, 6 steps): 14 s on 4 vCPUs (AMD EPYC).", "r²SCAN relaxation (6 atoms, 1,024 k-points, 5 steps): 10 s on 16 vCPUs (AMD EPYC).", "r²SCAN single point with band energies (6 atoms, 560 k-points, bands at 429 k-points): 8 s on 16 vCPUs (AMD EPYC).", "r²SCAN single point with density of states (6 atoms, 240 k-points, 1,920-point k-mesh for the density of states): 12 s on 4 vCPUs (AMD EPYC).", "r²SCAN+SOC single point with density of states (6 atoms, 240 k-points, 1,920-point k-mesh for the density of states): 22 s on 16 vCPUs (Intel Xeon).", "Together these used 29 vCPU-minutes."]}}